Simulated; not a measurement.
{"formula": "Fe8Ni", "space_group": "I4/mmm", "property": "electric field gradients and quadrupole couplings", "method": {"name": "r²SCAN", "program": "our DFT code", "known_error": "In our tests on 74 crystals, none a known magnet or with a U, 83 quadrupole couplings lay typically 10% from the measured ones, but small ones can be far off, and in four salts with nearly degenerate d orbitals Fe's Mössbauer splittings were mostly 1.6 to 3 times too large."}, "notes": ["The gradients are for atoms at rest. Vzz is the tensor's principal value of largest size. A coupling is the size of eQVzz/h, for the isotope's tabulated quadrupole moment Q (Stone, IAEA, INDC(NDS)-0833, 2021). A site's number counts its element's sites in the structure's order.", "The gradient at Ni is less sure than the known error says. In our repeats of gradients over 0.3 × 10²¹ V/m² that passed our other checks, our DFT code's and VASP's sizes differed by over a quarter at 17 of 48 sites of Ni and 12 of 44 of Ir, against 4% of all others.", "The gradients are those of the magnetic state, whose order, uneven filling of the orbitals or slight distortion can give a site a gradient or an asymmetry that the structure's symmetry forbids. Where it makes a site's atoms differ, the largest is given. An NQR line leaves out the hyperfine field of that order, which would split it.", "The remaining notes are on the crystal's structure and ground state.", "r²SCAN can give a metal moments that are too large, or that the real one lacks, and can choose the wrong order."], "caution": "Some of these results are doubtful; see the notes after them.", "values": {"sites": {"Fe1": {"Vzz_1e21_V_per_m2": -2.17, "asymmetry": 0.86}, "Fe2": {"Vzz_1e21_V_per_m2": -1.09, "asymmetry": 0.99}, "Ni": {"Vzz_1e21_V_per_m2": 3.77, "asymmetry": 0.0, "Vzz_axis": "along c", "isotope": "61Ni", "quadrupole_coupling_size_MHz": 14.8, "highest_NQR_line_MHz": 7.39}}}, "structure": {"cell": {"a": 8.57, "c": 2.848}, "sites": [["Fe", "8h", 0.3334, 0.3334, 0], ["Fe", "8i", 0.3332, 0, 0], ["Ni", "2a", 0, 0, 0]], "relaxed_in": "r²SCAN", "starting_structure": "a calculated one from the Alexandria database"}, "ground_state": {"method": "r²SCAN", "program": "our DFT code", "energy_above_hull_meV_per_atom": 0, "magnetic_order": "ferromagnetic"}, "notes_on_the_results": {"notes": ["By Löwdin's projections, Ni's d orbitals hold 8.72 electrons, and dxy + dx²−y² − (dxz + dyz)/2 − dz² is +0.04, with z along the axis of Vzz. These counts move charge from anions to cations, so they compare only between sites with like neighbours, and to about 0.03 electron. A positive imbalance makes Vzz more positive, but uneven p orbitals, which aren't counted, often outweigh it.", "At Fe1 and Fe2, a coarser mesh of k-points may change the gradient by up to a quarter, or by 0.04 × 10²¹ V/m² where it is small.", "Where the asymmetry is near 1, Vzz's sign and axis say little."]}, "run_times": {"this_property": ["Our DFT code, r²SCAN single point with electric field gradients, 2 runs (9 atoms, spin-polarised): 52 s (2,187 k-points) and 72 s (3,993 k-points) on 16 vCPUs (AMD EPYC).", "Our DFT code, r²SCAN single point (9 atoms, 768 k-points, spin-polarised): 1.8 min on 4 vCPUs (AMD EPYC).", "Together these used 40 vCPU-minutes."]}}